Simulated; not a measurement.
{"formula": "FeAu3O6", "space_group": "C2/m", "property": "altermagnetism and spin splitting", "method": {"name": "r²SCAN+U (U = 2.5 eV on Fe)", "program": "dft", "known_error": "Its classing of a given order agreed with a second analysis for all 137 antiferromagnets in our tests, so it is as sure as the calculated order and structure."}, "notes": ["In the calculated order, spins are opposed in all of the Fe–Fe pairs at 4.38 Å and in none at 5.64 Å. The real crystal's pattern can be another.", "The values leave out spin–orbit coupling.", "The remaining notes are on the crystal's structure and ground state.", "In our tests on oxides, the gap in r²SCAN with a U missed measured ones by 0.5 eV on average, and was about as often too wide as too narrow.", "r²SCAN+U can choose the wrong magnetic order, or give one to a crystal that really has none."], "values": {"is_altermagnet": false, "largest_spin_moment_within_a_sphere_μB": 3.95}, "structure": {"cell": {"a": 9.36, "b": 6.309, "c": 4.382, "beta": 90.78}, "sites": [["Fe", "2a", 0, 0, 0], ["Au", "2b", 0, 0.5, 0], ["Au", "4f", 0.25, 0.25, 0.5], ["O", "4i", 0.1721, 0, 0.7172], ["O", "8j", 0.0837, 0.2486, 0.217]], "relaxed_in": "r²SCAN+U (U = 2.5 eV on Fe)", "starting_structure": "a guess, made by putting other elements into another crystal's structure, and relaxing or resizing it with learned potentials"}, "ground_state": {"method": "r²SCAN+U", "program": "dft", "energy_above_hull_meV_per_atom": 0, "magnetic_order": "antiferromagnetic"}, "notes_on_the_results": {"notes": ["It isn't an altermagnet, since a translation takes one spin's atoms to the other's, which makes the two spins' bands the same at every k-point. None of the orders that were searched is one."]}}